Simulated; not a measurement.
{"formula": "GaPO4", "space_group": "R-3", "property": "spin–orbit splittings at the band edges", "method": {"name": "r²SCAN with spin–orbit coupling", "program": "dft", "known_error": "In our tests on 11 semiconductors with no atom heavier than tellurium, r²SCAN's split-off energies were typically 5% under the measured ones (in Carrier and Wei, arXiv:cond-mat/0403409), while its gaps are usually too narrow, and its spin splittings have had only one test against measurement (Sakano et al., arXiv:1205.3005)."}, "notes": ["The bands, and so the gap, were made self-consistent with spin–orbit coupling, with no atom moved.", "The crystal has an inversion, which with time reversal keeps every level twofold, so no band's spins are split.", "The remaining notes are on the crystal's structure and ground state.", "The gap in r²SCAN is typically 20 to 30% too narrow, by our tests."], "caution": "The crystal's structure or ground state is in some doubt; see the notes after the results.", "structure": {"cell": {"a": 13.738, "c": 15.501}, "sites": [["Ga", "18f", 0.0057, 0.2286, 0.405], ["P", "18f", 0.0044, 0.2286, 0.6032], ["O", "18f", 0.0049, 0.2779, 0.514], ["O", "18f", 0.0156, 0.6307, 0.9975], ["O", "18f", 0.0713, 0.9001, 0.3987], ["O", "18f", 0.0768, 0.5331, 0.296]], "relaxed_in": "r²SCAN", "starting_structure": "a calculated one from the Materials Cloud three-dimensional crystals database, as copied in the data set Massive Atomic Diversity"}, "values": {"r²SCAN_gap_without_the_coupling_eV": 5.6, "r²SCAN_gap_with_the_coupling_eV": 5.6, "valence_top_at": "Γ", "conduction_bottom_at": "Γ", "valence_spin_splitting_meV": 0, "valence_spin_splitting_coefficient_α_eV_Å": 0, "conduction_spin_splitting_meV": 0, "conduction_spin_splitting_coefficient_α_eV_Å": 0}, "measured": ["Measured on GaPO4 (P3121): band gap 7.1 eV."], "ground_state": {"method": "r²SCAN", "program": "dft", "energy_above_hull_meV_per_atom": 41, "magnetic_order": "none"}, "notes_on_the_results": {"notes": ["Without the coupling, neither edge is a threefold level that lies clear of the other bands, so no split-off energy is given.", "The remaining notes are on the crystal's structure and ground state.", "The crystal lies 41 meV per atom above another structure of this formula, a measured one (COD 1518035) in space group P3_121."]}, "run_times": {"this_property": ["r²SCAN+SOC single point with band energies (36 atoms, 3×3×3 k-mesh, with a search for the band edges over many further k-points): 33 s on 16 vCPUs (AMD EPYC)."]}}